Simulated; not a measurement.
{"formula": "Ba2Pd4InGe3", "space_group": "P-4m2", "property": "orbital make-up of the electronic states", "method": {"name": "r²SCAN, with Löwdin's projections of the states", "program": "our DFT code", "known_error": "In our tests on 61 crystals, our DFT code and VASP agreed within 0.05 eV on a centre and 1 point on a share nine times in ten, but another choice of orbitals often changes a share by 10 to 60% of itself, and typically moves a centre by 0.1 eV, or by 0.3 for an early metal's d and 0.7 for a metal's p."}, "notes": ["Our DFT code projects the states on free atoms' orbitals, made orthogonal by Löwdin's method, and our own script averages over energy, so counts and shares are approximate.", "A shell's centre is the mean energy of the middle 80% of its filled states, over all its element's atoms, and its marks are the means around their 10% and 90% points. Its count includes its share of the bonds, so a formally empty shell has one too.", "Energies are from the Fermi level, and states are counted down to −12 eV, or −17 for Ba 5p, In 5s, In 5p, Ge 4s and Ge 4p. A shell may have gaps between its marks, so its centre is a mean and needn't be a level. Weight in a distant band can pull a mark far out, and the centre too.", "Densities of states are of both spins, and are converged to about 5%, except beside narrow peaks and in dips. Those at the Fermi level are averaged over about 0.1 eV, so beside a steep edge they take in its tail.", "The rest of the states lies in shells that aren't named, such as most elements' outer s, or in no orbital, as between the atoms. Most metals' empty p shells aren't projected on, so their neighbours' counts and shares take in part of that weight.", "The empty d shell of Ba is projected on for the shares, and not for the counts.", "The d shell of Ba is wide enough to take in part of the neighbours' states, so its weight at the Fermi level can be too high.", "These states are calculated without spin–orbit coupling, which would split Ba 5p and In 5p."], "values": {"filled_shells": {"Ba 5p": {"electrons_per_atom": 6.0, "centre_eV": -13.35, "lower_mark_eV": -13.5, "upper_mark_eV": -12.1}, "Pd 4d": {"electrons_per_atom": 9.3, "centre_eV": -3.23, "lower_mark_eV": -4.5, "upper_mark_eV": -1.9}, "In 5s": {"electrons_per_atom": 1.3, "centre_eV": -5.4, "lower_mark_eV": -7.8, "upper_mark_eV": -1.2}, "In 5p": {"electrons_per_atom": 2.0, "centre_eV": -3.1, "lower_mark_eV": -9.4, "upper_mark_eV": -0.3}, "Ge 4s": {"electrons_per_atom": 1.6, "centre_eV": -8.47, "lower_mark_eV": -9.5, "upper_mark_eV": -2.7}, "Ge 4p": {"electrons_per_atom": 3.0, "centre_eV": -2.76, "lower_mark_eV": -5.2, "upper_mark_eV": -0.4}}, "states_at_the_fermi_level_per_eV_per_atom": 0.66, "mean_states_per_eV_per_atom_in_ranges_from_the_fermi_level": {"−1.5 to 0 eV": 0.5, "−0.3 to 0 eV": 0.6, "0 to 0.3 eV": 0.54, "0 to 1.5 eV": 0.46}, "shares_at_the_fermi_level_percent": {"Ge 4p": 37, "Pd 4d": 20, "Ba 5d": 19, "In 5p": 13, "Ge 4s": 2, "In 5s": 1, "the rest": 7}, "states_at_the_fermi_level_per_eV_per_atom_of_its_element": {"Ba 5d": 0.64, "Pd 4d": 0.33, "In 5s": 0.062, "In 5p": 0.83, "Ge 4s": 0.053, "Ge 4p": 0.82}}, "structure": {"cell": {"a": 4.54, "c": 10.582}, "sites": [["Ba", "2g", 0, 0.5, 0.245], ["Pd", "1a", 0, 0, 0], ["Pd", "1b", 0.5, 0.5, 0], ["Pd", "2g", 0, 0.5, 0.6398], ["In", "1c", 0.5, 0.5, 0.5], ["Ge", "1d", 0, 0, 0.5], ["Ge", "2g", 0, 0.5, 0.8872]], "relaxed_in": "r²SCAN", "starting_structure": "a calculated one from the Alexandria database"}, "ground_state": {"method": "r²SCAN", "program": "our DFT code", "energy_above_hull_meV_per_atom": 47, "magnetic_order": "none"}, "notes_on_the_results": {"notes": ["Within 1.5 eV of the Fermi level the density of states, per eV and atom and averaged over about 0.1 eV, is highest (0.66) at the Fermi level. Within 1.5 eV of the Fermi level it is lowest (0.35) at −1.15 eV."]}, "run_times": {"this_property": ["Our DFT code, r²SCAN single point with density of states, 2 runs (10 atoms, 256 k-points, 1,575-point k-mesh for the density of states): 39 to 40 s each on 16 vCPUs (AMD EPYC).", "Of these, the runs added for the analysis of the shells (methods run: r²SCAN) used 10 vCPU-minutes.", "Of these, the runs added for the analysis of the Fermi level (methods run: r²SCAN) used 11 vCPU-minutes.", "A calculation may also rest on runs that weren't added for it."]}}